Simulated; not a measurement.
{"formula": "La2PdPt", "space_group": "P2_1/m", "property": "orbital make-up of the electronic states", "method": {"name": "r²SCAN, with Löwdin's projections of the states", "program": "our DFT code", "known_error": "In our tests on 61 crystals, our DFT code and VASP agreed within 0.05 eV on a centre and 1 point on a share nine times in ten, but another choice of orbitals often changes a share by 10 to 60% of itself, and typically moves a centre by 0.1 eV, or by 0.3 for an early metal's d and 0.7 for a metal's p."}, "notes": ["Our DFT code projects the states on free atoms' orbitals, made orthogonal by Löwdin's method, and our own script averages over energy, so counts and shares are approximate.", "A shell's centre is the mean energy of the middle 80% of its filled states, over all its element's atoms, and its marks are the means around their 10% and 90% points. Its count includes its share of the bonds, so a formally empty shell has one too.", "Energies are from the Fermi level, and states are counted down to −12 eV, or −17 for La 5d. A shell may have gaps between its marks, so its centre is a mean and needn't be a level. Weight in a distant band can pull a mark far out, and the centre too.", "Densities of states are of both spins, and are converged to about 5%, except beside narrow peaks and in dips. Those at the Fermi level are averaged over about 0.1 eV, so beside a steep edge they take in its tail.", "The rest of the states lies in shells that aren't named, such as most elements' outer s, or in no orbital, as between the atoms. Most metals' empty p shells aren't projected on, so their neighbours' counts and shares take in part of that weight.", "The d shell of La is wide enough to take in part of the neighbours' states, so its weight in the filled states and at the Fermi level can be too high.", "The f shell of La is empty in the free atom, so its count is mixed in from other states, and its weight in the filled states and at the Fermi level depends much on the projection.", "These states are calculated without spin–orbit coupling, which would split Pt 5d."], "caution": "The crystal's structure or ground state is in some doubt; see the notes after the results.", "structure": {"cell": {"a": 5.925, "b": 4.582, "c": 7.971, "beta": 109.86}, "sites": [["La", "2e", 0.2284, 0.25, 0.4348], ["La", "2e", 0.2332, 0.25, 0.9304], ["Pd", "2e", 0.6799, 0.25, 0.7948], ["Pt", "2e", 0.6794, 0.25, 0.2948]], "relaxed_in": "r²SCAN", "starting_structure": "a calculated one from the Alexandria database"}, "values": {"filled_shells": {"La 5d": {"electrons_per_atom": 2.1, "centre_eV": -2.44, "lower_mark_eV": -4.5, "upper_mark_eV": -0.2}, "La 4f": {"electrons_per_atom": 0.2, "centre_eV": -2.44, "lower_mark_eV": -4.1, "upper_mark_eV": -0.2}, "Pd 4d": {"electrons_per_atom": 9.2, "centre_eV": -3.31, "lower_mark_eV": -4.2, "upper_mark_eV": -2.6}, "Pt 5d": {"electrons_per_atom": 8.9, "centre_eV": -3.5, "lower_mark_eV": -4.2, "upper_mark_eV": -2.6}}, "states_at_the_fermi_level_per_eV_per_atom": 0.72, "mean_states_per_eV_per_atom_in_ranges_from_the_fermi_level": {"−1.5 to 0 eV": 0.39, "−0.3 to 0 eV": 0.67, "0 to 0.3 eV": 0.83, "0 to 1.5 eV": 1.0}, "shares_at_the_fermi_level_percent": {"La 5d": 63, "La 4f": 6, "Pt 5d": 4, "Pd 4d": 3, "the rest": 23}, "states_at_the_fermi_level_per_eV_per_atom_of_its_element": {"La 5d": 0.91, "La 4f": 0.091, "Pd 4d": 0.1, "Pt 5d": 0.11}}, "ground_state": {"method": "r²SCAN", "program": "our DFT code", "energy_above_hull_meV_per_atom": 0, "magnetic_order": "none"}, "notes_on_the_results": {"notes": ["Within 1.5 eV of the Fermi level the density of states, per eV and atom and averaged over about 0.1 eV, is highest (1.89) at the upper end of that range. Within 1.5 eV of the Fermi level it is lowest (0.084) at −1.15 eV.", "The remaining notes are on the crystal's structure and ground state.", "Only estimates put some other structures of this formula higher, so one may still be lower. They rest partly on a stored DFT result in our DFT code's r²SCAN+rVV10, shifted by a fit to the scale of our DFT code's r²SCAN, and partly on a structure that a learned potential relaxed, and DFT didn't."]}, "run_times": {"this_property": ["Our DFT code, r²SCAN single point with density of states (8 atoms, 280 k-points, 1,512-point k-mesh for the density of states): 51 s on 16 vCPUs (AMD EPYC)."]}}